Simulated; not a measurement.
{"formula": "MnGaAlSe4", "space_group": "I-4", "property": "magnetic ground state among collinear orders", "method": {"name": "r²SCAN+rVV10", "program": "dft", "known_error": "On insulators without a U in our tests, it told rightly whether a magnet has a net moment or is an antiferromagnet in 124 of 135, missed measured ordered moments by 0.4 μB on average, and gave an order to 9 of 22 that really have none. Its competing phases and elements may have used one too. Put on one zero, their energies agreed within 0.13 meV per atom in nine of ten, but about one magnetic run in fifty ended in another state."}, "notes": ["The moments are spins alone, and a site's is that within a sphere whose radius is about 0.4 of its atom's shortest bond.", "Without a U, the gap in r²SCAN+rVV10 of a compound with moments on an open d shell can be several times too narrow."], "caution": "Some of these results are doubtful; see the notes after them.", "values": {"magnetic_order": "antiferromagnetic", "kind_of_order_is_decided_in_this_method": true, "net_moment_μB_per_formula_unit": 0.0, "site_moments_μB": {"Mn": [4.29, -4.29]}, "list_of_orders": [{"order": "the ground state's order (spins opposed in half of the Mn–Mn pairs at 5.66 Å and half at 6.72 Å)", "energy_meV_per_magnetic_atom": -5.7}, {"order": "spins opposed in all of the Mn–Mn pairs at 5.66 Å and half at 6.72 Å", "energy_meV_per_magnetic_atom": -3.0}, {"order": "spins opposed in none of the Mn–Mn pairs at 5.66 Å and all at 6.72 Å", "energy_meV_per_magnetic_atom": -2.8}, {"order": "parallel spins", "energy_meV_per_magnetic_atom": 0}]}, "structure": {"cell": {"a": 5.662, "c": 10.784}, "sites": [["Mn", "2a", 0, 0, 0], ["Ga", "2c", 0, 0.5, 0.25], ["Al", "2b", 0, 0, 0.5], ["Se", "8g", 0.2323, 0.2468, 0.6332]], "relaxed_in": "r²SCAN+rVV10", "starting_structure": "a calculated one from the Open Quantum Materials Database"}, "ground_state": {"method": "r²SCAN+rVV10", "program": "dft", "energy_above_hull_meV_per_atom": 1}, "notes_on_the_results": {"notes": ["By their coarse meshes of k-points, the list's energies can be several meV off.", "Spins are opposed in half of the Mn–Mn pairs at 5.66 Å and in half at 6.72 Å. The spins form alternating (101) layers, 5.0 Å apart.", "This is the lowest state found from four collinear starts. The list's distances and energies, per Mn, are from rougher runs with fewer k-points, on the structure relaxed from parallel spins. With the full k-points, and relaxed only where that promised a gain, this state lies 5.6 meV per Mn below parallel spins. Relaxing this order promised next to no gain, so its structure is the one to which the parallel start relaxed."]}}